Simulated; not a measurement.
{"formula": "Sc4Ir2Cu", "space_group": "R-3m", "property": "plasma frequency and Fermi velocity", "method": {"name": "r²SCAN", "program": "The DFT code and BoltzTraP2 26.3.1", "known_error": "In our tests on 28 metals, its plasma frequencies missed the measured ones by 13% in the median and were mostly too high, most of all in the magnets Fe and FeSn, at 1.7 and 2.6 times the measured."}, "notes": ["BoltzTraP2 interpolated the bands from 169 irreducible k-points. The sums over the Fermi surface are at 300 K, without spin–orbit coupling. The plasma frequency is Drude's, unscreened. All electrons are taken to have one mean free path λ, which isn't calculated. Correlations that make electrons heavier are left out."], "structure": {"cell": {"a": 4.538, "c": 21.947}, "sites": [["Sc", "6c", 0, 0, 0.128], ["Sc", "6c", 0, 0, 0.3787], ["Ir", "6c", 0, 0, 0.2525], ["Cu", "3a", 0, 0, 0]], "relaxed_in": "r²SCAN", "starting_structure": "a calculated one from the Alexandria database"}, "values": {"plasma_frequency_eV": 4.11, "rms_fermi_velocity_1e5_m_per_s": 4.44, "resistivity_times_mean_free_path_1e-16_ohm_m2": 13.4, "lowest_plasma_frequency_eV": 3.92, "highest_plasma_frequency_eV": 4.2, "resistivity_times_mean_free_path_along_best_axis_1e-16_ohm_m2": 12.8, "resistivity_times_mean_free_path_along_worst_axis_1e-16_ohm_m2": 14.6}, "ground_state": {"method": "r²SCAN", "program": "dft", "energy_above_hull_meV_per_atom": 4, "magnetic_order": "none"}, "notes_on_the_results": {"notes": ["The plasma frequency is 4.20 eV in the ab plane and 3.92 along c, with a root mean square of 4.11. On their own k-mesh, these sums have 0.61 states per eV and atom at the Fermi level.", "The resistivity times λ is 12.8 × 10⁻¹⁶ Ω m² in the ab plane and 14.6 along c, with a harmonic mean of 13.4."]}, "run_times": {"this_property": ["r²SCAN single point with band energies, 2 runs (7 atoms, 392 k-points): 12 s (bands at 72 k-points) and 21 s (bands at 169 k-points) on 4 vCPUs (AMD EPYC).", "r²SCAN single point with band energies (7 atoms, 392 k-points, bands at 320 k-points): 11 s on 16 vCPUs (AMD EPYC).", "BoltzTraP2, band interpolation and Boltzmann transport, 2 runs (7 atoms, 4 bands): 3 s (72 irreducible k-points) and 5 s (169 irreducible k-points) on 4 vCPUs (AMD EPYC).", "Together these used 5.7 vCPU-minutes."]}}